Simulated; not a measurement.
{"material": "amorphous Si₉₀B₁₀ oxide", "family": "silicate glasses and oxynitrides", "design": {"base": "Si", "second": "B", "second_percent": 10, "third": null, "third_percent": 0, "fourth": null, "fourth_percent": 0, "nitrogen": 0}, "nominal_atomic_percent": {"B": 3.39, "O": 66.1, "Si": 30.51}, "method": "The learned potential PET-MAD-S 1.6 cooled 6 melts of about 100 atoms (starting temperature 4300 to 4500 K) at 120 K/ps, with its pressure corrected to DFT's, to 45% of their starting temperature, and then to 300 K in a few ps. r²SCAN+rVV10 then relaxed each glass's atoms and volume at 0 K. Springs kept the hot anions from pairing. So fast a quench leaves more disorder than a real glass has, and the composition may really crystallise or unmix. VASP then calculated the cells in r²SCAN+rVV10 at one k-point, without spin. A cell counts as relaxed if no force is over 0.15 eV/Å. A learned potential proposes how the ions follow a strain or a field, and directions in which it slides are pinned. That can leave one cell's modulus a fifth too high. The moduli are Voigt's averages, an upper bound. Neighbours are counted within 1.32 times the cation's usual distance to its three nearest anions, and their means are over the cations. The mean bond length averages each kind of bond's median. The formation energy is from the elements' crystals and molecules, whose runs had their own cutoff and k-meshes, with no correction. The electrons' responses are plain r²SCAN's. The spectrum is of independent electrons on a finer mesh, with the empty bands raised by HSE06's shift. Tauc's line is fitted where α is 30,000 to 200,000 per cm, and no gap is given where it ends well below the cells' lowest transitions. The index is at 633 nm, from ε∞ in a finite field, with that spectrum's dispersion.", "check_against_measurements": {"summary": "Against measurements on dense films and bulk glasses of oxides and oxynitrides, this method's mean error, and its root-mean-square error in a change, were: density 1% low and 5% (45 cases); Young's modulus 18% low and 21% (29 cases); index 1% high and 3% (34 cases); dielectric constant κ 3% low and 37% (76 cases); Tauc gap 13% low and 23% (31 cases, and 1 with no value). Over amorphous materials of all sorts, they were 1% high and 2% for 50 bond lengths, and 1% high and 13% for 53 coordination numbers. No formation energy or thermal conductivity was compared.", "properties": {"density": {"bar": "met", "least_change_taken_as_resolved": "12%"}, "Young's modulus": {"bar": "missed, with an error in a change of 21% (23% among films), against a bar of 11% and 64% for predicting no change", "least_change_taken_as_resolved": "26%"}, "refractive index": {"bar": "missed, with an error in a change of 4.1% among films, against a bar of 3.5% and 19% for predicting no change", "least_change_taken_as_resolved": "7%"}, "dielectric constant κ": {"bar": "missed, with an error in a change of 37% (45% among films), against a bar of 15% and 90% for predicting no change", "least_change_taken_as_resolved": "57%"}, "Tauc gap": {"bar": "missed, with an error in a change of 23%, against a bar of 9% and 39% for predicting no change", "least_change_taken_as_resolved": "26%"}, "mean bond length": {"bar": "missed, with an error in a change of 2.7% among films, against a bar of 2% and 22% for predicting no change", "least_change_taken_as_resolved": "4%"}, "mean coordination number": {"bar": "missed, with an error in a change of 13% (15% among films), against a bar of 10% and 69% for predicting no change", "least_change_taken_as_resolved": "17%"}}}, "density_g_per_cm3": {"mean": 2.159, "standard_error": 0.022, "cells": 6}, "youngs_modulus_gpa": {"mean": 58.911, "standard_error": 2.204, "cells": 6}, "refractive_index": {"mean": 1.453, "standard_error": 0.005, "cells": 4}, "static_dielectric_constant": {"mean": 3.63, "standard_error": 0.063, "cells": 4}, "tauc_gap_ev": {"mean": 8.303, "standard_error": 0.058, "cells": 4}, "mean_coordination": {"mean": 3.906, "standard_error": 0.015, "cells": 6}, "mean_bond_length_angstrom": {"mean": 1.602, "standard_error": 0.002, "cells": 6}, "formation_energy_ev_per_atom": {"mean": -2.921, "standard_error": 0.009, "cells": 6}, "reuss_lower_bound_on_youngs_modulus_gpa": 44.83, "neighbours": {"B": {"O": {"number": 3.0, "median_distance_angstrom": 1.371}}, "O": {"B": {"number": 0.152, "median_distance_angstrom": 1.371}, "Si": {"number": 1.851, "median_distance_angstrom": 1.621}}, "Si": {"O": {"number": 4.005, "median_distance_angstrom": 1.621}}}, "spectrum": {"note": "Near and below the gap it includes the defect states that so fast a quench leaves.", "photon_energy_ev": [7.3, 7.8, 8.3, 8.8, 9.3, 9.8, 10.3, 10.8, 11.3], "epsilon_2": [0.003, 0.015, 0.049, 0.113, 0.316, 0.73, 1.045, 1.271, 1.658]}, "notes_on_the_results": {"remarks": ["HSE06's highest filled and lowest empty levels at Γ, which may be a defect's, lie 7.32, 6.13, 7.35, 7.22 eV apart in the cells. It puts the six levels on each side of the gap 1.14 eV further apart, on average, than r²SCAN does.", "Tauc's line is fitted to the cells' mean r²SCAN spectrum of independent electrons, raised by that much, where α is 30,000 to 200,000 cm⁻¹. α first reaches 10,000 cm⁻¹ at 8.20 eV and 100,000 cm⁻¹ at 9.40 eV.", "The cells' own indices are 1.440, 1.460, 1.464, 1.449, and those cells' mean density is 2.152 g/cm³."]}, "run_times": ["melt and quench on the learned potential PET-MAD-S 1.6 (with VASP's single points, to correct its pressure), 6 runs (98 to 103 atoms): 2,833 to 8,096 s each on 4 vCPUs (AMD EPYC, Intel Xeon).", "r²SCAN+rVV10 relaxation in VASP, 6 runs (98 to 103 atoms): 263 to 503 s each on 16 vCPUs (AMD EPYC, Intel Xeon).", "r²SCAN response to a field in VASP, 4 runs (98 to 100 atoms): 1,167 to 2,490 s each on 16 vCPUs (AMD EPYC).", "r²SCAN response to a field in VASP (again, by damped steps, as the Born charges had missed their sum rule), 3 runs (100 atoms): 1,241 to 2,400 s each on 16 vCPUs (AMD EPYC, Intel Xeon).", "r²SCAN+rVV10 force constants in VASP, 4 runs (98 to 100 atoms): 507 to 675 s each on 16 vCPUs (AMD EPYC).", "r²SCAN+rVV10 elastic constants in VASP, 6 runs (98 to 103 atoms): 654 to 1,532 s each on 16 vCPUs (AMD EPYC).", "HSE06 levels in VASP, 4 runs (98 to 100 atoms): 120 to 163 s each on 16 vCPUs (AMD EPYC, Intel Xeon).", "r²SCAN optical spectrum in VASP, 4 runs (98 to 100 atoms): 346 to 605 s each on 16 vCPUs (AMD EPYC, Intel Xeon)."]}